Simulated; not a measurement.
{"material": "amorphous SiO₂/largely crystalline HfO₂ with an oxide layer of 50% Mg and 50% Sr, at 10.9×10¹⁴ cations/cm²", "family": "thinner and thicker dipole layers between amorphous silica and largely crystalline hafnia", "design": {"dopant": "Mg", "codopant": "Sr", "share": 50, "cations": 12}, "added_cations_1e14_per_cm2": {"Mg": 5.44, "Sr": 5.44}, "method": "Learned potentials made this structure. NEP89 quenched the two films, and PET-MAD relaxed them, and then, with every mass set to 25 u, melted the middle of the stack at 5000 K, held it at 3200 K for 4.5 ps, cooled it to 1400 K in 9 ps and then to 100 K, and relaxed it. r²SCAN at 500 eV (PAW, Γ point, dipole correction) then relaxed it for up to 12 steps, towards 0.12 eV/Å. Atoms tagged 0 stayed where the potentials put them, and those tagged 2 moved as one body. The undoped stacks' and crystalline oxides' values were calculated beforehand in the DFT code, with the same PAW files. A threshold shift is the vacuum step of a blank, which is the same stack with a layer of HfO₂, less this stack's. The blank's layer has as many cations as this one. What HSE06 adds to the blank is taken from a blank with eight. No cell was tested for whether bonds still join the silica to the hafnia.", "check_against_measurements": "At this dose the method failed its check. With La, Al and Y, mean shifts from the blank were 0.37 V off, where predicting no shift gives 0.29, though the three came out in the measured order. From the stack with no layer, which wasn't the check's zero, they were 0.20 V off. The measured values were interpolated or scaled from other doses, and the other elements and quantities are unchecked at this one. Measured with Mg alone, in other stacks: −0.2 V (Ritzenthaler et al., ICICDT 2015) and −0.5 V (Sato et al., VLSI Symposium 2008), both at unknown doses. Measured with Sr alone, in other stacks: the most negative of five caps of unknown dose (Kirsch et al., Applied Physics Letters, 2008), whose shifts were 0.25 to 0.6 V in size (Sivasubramani et al., VLSI Symposium 2007).", "limits": "There is no silicon channel, gate metal or fixed charge, and the layer was put at the interface by hand. The potentials have no explicit long-range electrostatics. PET-MAD's energies favour large dipoles more than r²SCAN's do, so it probably exaggerates differences between layers. The slab's free faces can set its gap. The melt's height is fixed by an assumed volume for each oxide, which the added thickness mostly repeats.", "note": "This is one small glass. Its step scatters from glass to glass by 0.6 to 1.2 V, depending on the layer, so only the mean of many is a prediction. A state's shares are as the DFT code divides it among the atoms, and another division would give other shares.", "zero_of_the_shifts": "The blank only adds HfO₂ to HfO₂, which should shift nothing, yet its vacuum step lies 0.41 ± 0.05 V from that of the stack with no layer, for an unknown cause. So the zero of these shifts is unsure by about that much, and those from the blank were mostly more negative than the measured ones.", "threshold_shift_of_all_cells_V": {"mean": -1.234, "standard_error": 0.091, "cells": 128, "mean_from_the_stack_with_no_layer": -0.824}, "r2SCAN": {"vacuum_step_hafnia_less_silica_eV": 0.243, "slab_gap_eV": 3.976, "highest_filled_state_shares": {"O": 0.96, "Si": 0.0, "Hf": 0.04, "Mg": 0.0, "Sr": 0.0}, "lowest_empty_state_shares": {"O": 0.69, "Si": 0.22, "Hf": 0.01, "Mg": 0.03, "Sr": 0.05}, "threshold_shift_V": -2.494, "largest_force_left_eV_per_angstrom": 0.104, "dopants": {"Mg": {"effective_coordination_number": 4.1, "oxygen_bond_angstrom": 1.981, "share_of_its_oxygens_on_Si": 0.47, "share_of_its_oxygens_on_Hf": 0.53}, "Sr": {"effective_coordination_number": 5.55, "oxygen_bond_angstrom": 2.569, "share_of_its_oxygens_on_Si": 0.57, "share_of_its_oxygens_on_Hf": 0.46}}, "Si_O_Si_bridges": 41, "oxygens_on_one_Si": 14, "O_O_bonds": 0}, "structure_from_the_learned_potentials": {"cell_angstrom": [10.5, 10.5, 29.0], "elements": "O O O O O Si Si Si Si O Si Si O O O O O O O O Si Si O O Si Si O O O O Si O O Si Si O O Si O O Si Si Si Si O Si O O O O O O Si Si O O O Si O O O O O Si O O O O O Si O O Hf O Hf Hf Hf Hf O O O O O O O O O O O Hf O O O O O O O O O O O O O O Hf Hf Hf O O O O O Hf Hf Hf O O O O O Hf Hf Hf Hf Hf Hf O Hf O Hf Hf O O O O O Hf Hf O O Hf O O O O Mg O Mg Mg O Sr O O Sr Sr O Mg Sr O O Sr Mg O O O Mg Sr O", "tags": "011010011110010011100101011000111100001111111011100001110000000000111001221111211121211221222121121212211212212121211212122122221122111121222112111111111111111111111111", "positions_angstrom": [[1.5, 6.109, 8.396], [9.675, 3.799, 13.418], [10.121, 1.593, 11.614], [9.453, 1.032, 5.069], [9.846, 7.379, 9.819], [4.208, 8.184, 6.074], [9.647, 2.476, 5.864], [9.131, 6.443, 10.923], [3.908, 9.191, 16.069], [3.743, 9.401, 10.327], [7.466, 4.192, 9.397], [3.072, 6.487, 8.263], [7.533, 4.379, 7.766], [10.307, 5.709, 11.735], [8.498, 3.562, 5.451], [2.8, 2.696, 7.388], [2.216, 1.583, 9.738], [1.255, 3.584, 11.517], [9.82, 9.318, 13.088], [9.347, 2.106, 7.427], [7.524, 4.675, 6.179], [0.421, 4.458, 12.608], [7.769, 8.031, 7.508], [3.701, 3.424, 10.846], [6.704, 9.218, 7.538], [0.451, 7.324, 8.664], [8.226, 7.408, 11.853], [3.265, 4.152, 5.304], [8.193, 6.123, 5.795], [9.105, 8.671, 5.268], [2.416, 2.488, 11.195], [5.35, 0.419, 13.291], [9.103, 0.469, 9.598], [6.077, 1.235, 12.123], [9.963, 10.041, 5.581], [0.976, 9.902, 5.061], [5.645, 8.907, 6.353], [2.952, 1.328, 8.253], [5.631, 0.661, 10.7], [2.59, 1.439, 12.406], [8.659, 8.176, 13.31], [2.777, 8.088, 10.417], [8.771, 1.581, 10.814], [5.104, 4.027, 11.354], [8.228, 5.419, 10.09], [2.338, 2.895, 5.832], [5.76, 2.827, 12.308], [3.558, 6.798, 9.795], [5.084, 5.215, 12.436], [3.351, 7.867, 7.428], [0.69, 3.065, 5.7], [9.98, 10.101, 7.203], [4.397, 5.188, 5.942], [4.944, 10.218, 9.628], [5.935, 9.136, 8.971], [7.199, 8.642, 13.851], [5.934, 4.643, 5.739], [2.359, 10.478, 5.676], [3.961, 5.355, 7.511], [3.424, 9.337, 5.254], [2.252, 0.192, 7.308], [2.692, 1.472, 5.082], [4.458, 0.77, 8.517], [8.807, 7.499, 6.401], [10.143, 7.243, 7.264], [4.354, 6.725, 5.327], [1.504, 8.444, 9.36], [8.152, 2.823, 9.962], [5.956, 4.234, 9.979], [9.003, 0.622, 7.984], [7.481, 0.161, 7.555], [2.348, 8.028, 11.939], [3.964, 4.977, 23.51], [5.114, 3.226, 23.935], [5.603, 4.775, 19.721], [7.868, 1.451, 19.781], [8.62, 9.986, 17.04], [2.707, 8.648, 19.725], [10.364, 3.236, 23.939], [1.569, 10.25, 20.329], [5.274, 10.086, 16.182], [1.47, 3.179, 20.258], [2.672, 3.233, 23.886], [5.292, 2.484, 15.27], [5.434, 4.977, 22.121], [9.295, 7.281, 19.374], [6.574, 6.651, 20.225], [5.433, 8.479, 22.118], [10.36, 10.234, 23.934], [5.427, 10.263, 18.358], [7.919, 10.233, 23.884], [7.961, 8.483, 21.927], [5.435, 1.48, 22.116], [9.14, 2.59, 18.769], [2.669, 10.23, 23.881], [6.859, 8.743, 18.011], [3.911, 4.832, 15.569], [2.713, 1.485, 21.926], [4.044, 10.246, 19.888], [2.711, 8.484, 21.922], [1.571, 1.492, 18.354], [5.111, 10.229, 23.931], [5.109, 6.727, 23.933], [0.086, 3.565, 16.34], [4.252, 3.127, 16.824], [1.299, 10.235, 22.408], [3.017, 1.636, 19.81], [7.962, 4.981, 21.929], [10.36, 6.732, 23.935], [4.102, 6.057, 19.157], [7.917, 6.736, 23.884], [1.226, 6.35, 16.299], [6.553, 3.229, 22.409], [0.42, 3.27, 18.296], [1.303, 3.236, 22.41], [9.02, 10.189, 19.145], [6.718, 3.113, 20.28], [7.964, 1.485, 21.928], [4.24, 1.505, 18.078], [7.921, 3.233, 23.886], [2.452, 5.024, 19.7], [3.962, 8.478, 23.507], [9.212, 8.482, 23.512], [0.137, 7.123, 17.913], [6.549, 6.729, 22.41], [9.215, 4.982, 23.513], [2.668, 6.734, 23.877], [3.967, 1.479, 23.51], [1.77, 6.876, 20.282], [1.832, 4.552, 15.689], [6.55, 10.23, 22.409], [0.184, 8.484, 22.122], [2.512, 4.016, 17.734], [0.519, 5.206, 18.753], [6.666, 10.226, 20.259], [5.778, 4.229, 17.792], [9.216, 1.484, 23.513], [7.76, 8.299, 19.796], [0.185, 1.488, 22.122], [2.713, 4.979, 21.924], [1.298, 6.733, 22.406], [10.379, 0.339, 16.739], [6.992, 1.045, 17.994], [0.183, 4.983, 22.12], [7.708, 1.118, 12.01], [5.426, 4.214, 14.238], [2.734, 10.129, 15.43], [3.681, 1.322, 14.208], [1.718, 0.942, 16.473], [7.001, 4.934, 15.121], [5.445, 6.512, 16.745], [2.58, 2.44, 15.534], [4.132, 7.91, 15.108], [7.628, 2.943, 16.539], [1.21, 7.704, 14.246], [1.278, 8.687, 18.314], [0.408, 10.427, 18.764], [0.787, 10.127, 11.197], [4.005, 3.507, 20.006], [9.391, 8.188, 16.757], [5.124, 7.615, 12.881], [6.496, 10.263, 14.702], [8.019, 0.6, 15.457], [1.436, 5.062, 13.744], [3.867, 8.794, 17.709], [8.678, 5.245, 14.327], [9.796, 1.284, 14.012], [9.364, 6.99, 14.143]]}, "structure_after_r2SCAN": {"cell_angstrom": [10.5, 10.5, 29.0], "elements": "O O O O O Si Si Si Si O Si Si O O O O O O O O Si Si O O Si Si O O O O Si O O Si Si O O Si O O Si Si Si Si O Si O O O O O O Si Si O O O Si O O O O O Si O O O O O Si O O Hf O Hf Hf Hf Hf O O O O O O O O O O O Hf O O O O O O O O O O O O O O Hf Hf Hf O O O O O Hf Hf Hf O O O O O Hf Hf Hf Hf Hf Hf O Hf O Hf Hf O O O O O Hf Hf O O Hf O O O O Mg O Mg Mg O Sr O O Sr Sr O Mg Sr O O Sr Mg O O O Mg Sr O", "tags": "011010011110010011100101011000111100001111111011100001110000000000111001221111211121211221222121121212211212212121211212122122221122111121222112111111111111111111111111", "positions_angstrom": [[1.5, 6.109, 8.396], [9.696, 3.855, 13.149], [10.221, 1.599, 11.585], [9.453, 1.032, 5.069], [9.847, 7.535, 9.765], [4.208, 8.184, 6.074], [9.647, 2.476, 5.864], [9.155, 6.532, 10.828], [4.038, 9.014, 15.789], [3.8, 9.416, 10.354], [7.522, 4.227, 9.387], [3.072, 6.487, 8.263], [7.533, 4.379, 7.766], [10.394, 5.787, 11.52], [8.498, 3.562, 5.451], [2.8, 2.696, 7.388], [2.179, 1.544, 9.687], [1.264, 3.622, 11.274], [9.897, 9.317, 13.019], [9.347, 2.106, 7.427], [7.524, 4.675, 6.179], [0.462, 4.506, 12.38], [7.769, 8.031, 7.508], [3.72, 3.387, 10.688], [6.704, 9.218, 7.538], [0.479, 7.362, 8.645], [8.229, 7.45, 11.781], [3.265, 4.152, 5.304], [8.193, 6.123, 5.795], [9.105, 8.671, 5.268], [2.411, 2.497, 11.082], [5.407, 0.337, 13.083], [9.115, 0.507, 9.59], [6.159, 1.231, 11.997], [9.963, 10.041, 5.581], [0.976, 9.902, 5.061], [5.645, 8.907, 6.353], [2.952, 1.328, 8.253], [5.818, 0.658, 10.548], [2.61, 1.475, 12.304], [8.749, 8.18, 13.24], [2.809, 8.11, 10.396], [8.861, 1.638, 10.808], [5.103, 3.999, 11.233], [8.235, 5.528, 9.99], [2.338, 2.895, 5.832], [5.757, 2.798, 12.178], [3.586, 6.812, 9.782], [5.094, 5.187, 12.302], [3.351, 7.867, 7.428], [0.69, 3.065, 5.7], [9.98, 10.101, 7.203], [4.397, 5.188, 5.942], [4.978, 10.214, 9.601], [5.918, 9.089, 8.945], [7.315, 8.641, 13.833], [5.934, 4.643, 5.739], [2.359, 10.478, 5.676], [3.961, 5.355, 7.511], [3.424, 9.337, 5.254], [2.252, 0.192, 7.308], [2.692, 1.472, 5.082], [4.458, 0.77, 8.517], [8.807, 7.499, 6.401], [10.143, 7.243, 7.264], [4.354, 6.725, 5.327], [1.567, 8.467, 9.303], [8.272, 2.913, 9.98], [5.995, 4.221, 9.898], [9.003, 0.622, 7.984], [7.481, 0.161, 7.555], [2.316, 8.057, 11.887], [4.052, 4.777, 23.183], [5.202, 3.026, 23.608], [5.667, 4.59, 19.45], [7.954, 1.276, 19.471], [8.745, 9.83, 16.738], [2.826, 8.452, 19.414], [10.452, 3.036, 23.612], [1.664, 10.049, 20.013], [5.34, 9.989, 15.907], [1.543, 2.976, 19.933], [2.76, 3.034, 23.559], [5.384, 2.363, 15.04], [5.523, 4.778, 21.794], [9.396, 7.124, 19.124], [6.648, 6.474, 19.884], [5.522, 8.279, 21.792], [10.449, 10.035, 23.607], [5.525, 10.1, 18.072], [8.007, 10.033, 23.558], [8.049, 8.283, 21.6], [5.523, 1.281, 21.789], [9.212, 2.411, 18.438], [2.758, 10.031, 23.555], [6.976, 8.581, 17.67], [3.979, 4.68, 15.345], [2.802, 1.286, 21.6], [4.141, 10.052, 19.593], [2.8, 8.285, 21.595], [1.65, 1.295, 18.067], [5.2, 10.03, 23.605], [5.197, 6.528, 23.607], [0.145, 3.38, 15.993], [4.33, 2.982, 16.608], [1.388, 10.036, 22.082], [3.093, 1.431, 19.513], [8.051, 4.782, 21.602], [10.448, 6.532, 23.608], [4.164, 5.869, 18.864], [8.006, 6.536, 23.558], [1.331, 6.177, 16.087], [6.641, 3.03, 22.082], [0.497, 3.058, 17.968], [1.391, 3.036, 22.084], [9.115, 10.031, 18.814], [6.798, 2.926, 19.956], [8.052, 1.285, 21.601], [4.299, 1.309, 17.777], [8.009, 3.033, 23.559], [2.506, 4.828, 19.389], [4.05, 8.279, 23.18], [9.3, 8.283, 23.186], [0.269, 6.95, 17.709], [6.637, 6.53, 22.083], [9.304, 4.782, 23.186], [2.756, 6.535, 23.551], [4.056, 1.279, 23.183], [1.802, 6.697, 19.914], [1.927, 4.415, 15.42], [6.639, 10.031, 22.082], [0.272, 8.285, 21.796], [2.567, 3.836, 17.449], [0.558, 4.98, 18.455], [6.76, 10.035, 19.932], [5.864, 4.07, 17.519], [9.304, 1.285, 23.187], [7.831, 8.111, 19.479], [0.274, 1.288, 21.796], [2.801, 4.78, 21.598], [1.386, 6.534, 22.079], [10.52, 0.159, 16.421], [7.054, 0.902, 17.706], [0.272, 4.784, 21.794], [7.785, 1.185, 11.98], [5.483, 4.144, 14.064], [2.822, 9.894, 15.149], [3.782, 1.233, 13.997], [1.888, 0.709, 16.233], [7.053, 4.902, 14.922], [5.572, 6.392, 16.539], [2.651, 2.263, 15.3], [4.298, 7.735, 14.847], [7.698, 2.853, 16.329], [1.286, 7.705, 14.188], [1.434, 8.53, 17.973], [0.513, 10.218, 18.457], [0.796, 10.096, 11.185], [4.078, 3.309, 19.676], [9.568, 8.04, 16.517], [5.362, 7.571, 12.699], [6.605, 10.329, 14.516], [8.162, 0.598, 15.246], [1.519, 5.012, 13.507], [4.009, 8.589, 17.414], [8.75, 5.216, 14.187], [10.03, 1.428, 14.036], [9.457, 6.937, 13.973]]}, "run_times": ["melt and quench of 2 cells with the learned potential PET-MAD, 64 runs (168 atoms): 3,238 to 5,884 s each on 4 vCPUs (AMD EPYC, Intel Xeon).", "r²SCAN relaxation, 128 runs (168 atoms): 125 to 979 s each on 16 vCPUs (AMD EPYC, Intel Xeon).", "HSE06 single point, 4 runs (168 atoms): 448 to 914 s each on 16 vCPUs (AMD EPYC, Intel Xeon)."]}